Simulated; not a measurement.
{"formula": "MgIr3Si7", "space_group": "R-3c", "property": "Mössbauer parameters", "of": {"nucleus": "193Ir"}, "method": {"name": "r²SCAN", "program": "dft", "known_error": "These runs use's own PAW data, which differ from the ground state's."}, "notes": ["Spin–orbit coupling is left out, which can move the gradients at and beside Ir. In our tests it moved some heavy elements' by next to nothing, and Bi's in Bi₂Se₃ by over half."], "values": {"sites": {"Ir": {"isomer_shift_mm_per_s": 0.58, "quadrupole_splitting_mm_per_s": 0.62, "Vzz_1e21_V_per_m2": 4.02, "asymmetry": 0.11, "Vzz_axis": "at 71° to its shortest bond (to Si)"}}}, "structure": {"cell": {"a": 7.533, "c": 19.867}, "sites": [["Mg", "6b", 0, 0, 0], ["Ir", "18e", 0.3242, 0, 0.25], ["Si", "6a", 0, 0, 0.25], ["Si", "36f", 0.0121, 0.2009, 0.1373]], "relaxed_in": "r²SCAN", "starting_structure": "a measured one from the Crystallography Open Database"}, "ground_state": {"method": "r²SCAN", "program": "dft", "energy_above_hull_meV_per_atom": 1, "magnetic_order": "none"}, "notes_on_the_results": {"notes": ["The parameters are for atoms at rest. Velocities are for the γ ray of 73 keV. The splitting has the sign of eQVzz, for the ground level's tabulated quadrupole moment Q of +751 mb (Stone, IAEA, INDC(NDS)-0833, 2021).", "By Löwdin's projections in the DFT code, Ir's d orbitals hold 8.15 electrons, and dxy + dx²−y² − (dxz + dyz)/2 − dz² is −0.13, with z along the axis of Vzz. These counts move charge from anions to cations, so they compare only between sites with like neighbours, and to about 0.03 electron. A positive imbalance makes Vzz more positive, but uneven p orbitals, which aren't counted, often outweigh it.", "The isomer shift is against Ir metal, from the density at the nucleus by a straight line that is fitted to the measured shifts of 7 sites. So few sites make the known error itself unsure, and five of them are complex ions, which we calculated in salts of our own choice."]}, "run_times": {"this_property": ["r²SCAN single point with electric field gradients (22 atoms, 9×9×9 k-mesh): 68 s on 4 vCPUs (Intel Xeon).", "r²SCAN single point with electric field gradients on a coarser k-mesh as a check (22 atoms, 320 k-points): 16 s on 4 vCPUs (AMD EPYC).", "r²SCAN single point (22 atoms, 320 k-points): 7 s on 16 vCPUs (AMD EPYC).", "Together these used 7.5 vCPU-minutes."]}}